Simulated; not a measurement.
{"formula": "Y4UAs5", "space_group": "I4/m", "property": "electric field gradients and quadrupole couplings", "method": {"name": "r²SCAN", "program": "dft", "known_error": "In our tests on 74 crystals, none a known magnet or with a U, 83 quadrupole couplings lay typically 10% from the measured ones, but small ones can be far off, and in four salts with nearly degenerate d orbitals Fe's Mössbauer splittings were mostly 1.6 to 3 times too large."}, "notes": ["The gradients are for atoms at rest. Vzz is the tensor's principal value of largest size. A coupling is the size of eQVzz/h, for the isotope's tabulated quadrupole moment Q (Stone, IAEA, INDC(NDS)-0833, 2021). A site's number counts its element's sites in the structure's order.", "Spin–orbit coupling is left out, which can move the gradients at and beside U. In our tests it moved some heavy elements' by next to nothing, and Bi's in Bi₂Se₃ by over half.", "The gradients are those of the magnetic state, whose order, uneven filling of the orbitals or slight distortion can give a site a gradient or an asymmetry that the structure's symmetry forbids. Where it makes a site's atoms differ, the largest is given. An NQR line leaves out the hyperfine field of that order, which would split it.", "The remaining notes are on the crystal's structure and ground state.", "A partly filled 5f shell has several states in r²SCAN, and a calculation can end in one that is up to 0.1 eV per atom above the lowest, with another gap and another ranking of the magnetic orders. In our tests, r²SCAN's volumes for metals with moments on uranium ran from 4% too small to 7% too large.", "DFT can miss strong correlation in the 5f bands of uranium, so the real states at the Fermi level may be quite different.", "r²SCAN can give a metal moments that are too large, or that the real one lacks, and can choose the wrong order."], "caution": "Some of these results are doubtful; see the notes after them.", "values": {"sites": {"Y": {"Vzz_1e21_V_per_m2": 0.34, "asymmetry": 0.23}, "U": {"Vzz_1e21_V_per_m2": null}, "As1": {"Vzz_1e21_V_per_m2": -4.94, "asymmetry": 0.0, "Vzz_axis": "along c (towards a neighbouring U)", "isotope": "75As", "quadrupole_coupling_size_MHz": 37.1, "highest_NQR_line_MHz": 18.6}, "As2": {"Vzz_1e21_V_per_m2": -1.28, "asymmetry": 0.04, "Vzz_axis": "at right angles to c (along its bonds to U and Y)", "isotope": "75As", "quadrupole_coupling_size_MHz": 9.64, "highest_NQR_line_MHz": 4.82}}}, "structure": {"cell": {"a": 9.227, "c": 5.836}, "sites": [["Y", "8h", 0.1994, 0.3999, 0], ["U", "2a", 0, 0, 0], ["As", "2b", 0, 0, 0.5], ["As", "8h", 0.0992, 0.7007, 0]], "relaxed_in": "r²SCAN", "starting_structure": "a calculated one from the Alexandria database"}, "ground_state": {"method": "r²SCAN", "program": "dft", "energy_above_hull_meV_per_atom": 6, "magnetic_order": "ferromagnetic"}, "notes_on_the_results": {"notes": ["In 10²¹ V/m², Vzz comes out as +1.1 (asymmetry 0.00) at U. That isn't given as a value, since the f shell may be partly filled, and this calculation can't be relied on for which of its orbitals are filled.", "By Löwdin's projections, As1's p orbital along the axis of Vzz holds 1.30 electrons, and the two across it 1.32 each on average; As2's p orbital along the axis of Vzz holds 1.32 electrons, and the two across it 1.34 each on average. These counts move charge from anions to cations, so they compare only between sites with like neighbours, and to about 0.03 electron. In our tests an imbalance of under 0.2 electron followed the gradient poorly.", "At Y, a coarser mesh of k-points may change the gradient by up to a quarter, or by 0.04 × 10²¹ V/m² where it is small.", "The remaining notes are on the crystal's structure and ground state.", "The ground state's moments on uranium are the spins alone, without the orbital moments that spin–orbit coupling brings. The real moments on uranium, and their order, may be quite different, and in many such metals they vanish.", "Spin–orbit coupling takes the ground state's density of states at the Fermi level from 0.28 to 0.39 per eV per atom."]}, "run_times": {"this_property": ["r²SCAN single point with electric field gradients, with its SCF unconverged, 2 runs (10 atoms, 2,048 k-points, spin-polarised): 6.2 to 8.6 min each on 16 vCPUs (AMD EPYC).", "r²SCAN single point with electric field gradients (10 atoms, 2,048 k-points, spin-polarised): 7.1 min on 32 vCPUs (AMD EPYC).", "r²SCAN single point with electric field gradients (10 atoms, 768 k-points, spin-polarised): 6.1 min on 16 vCPUs (AMD EPYC).", "r²SCAN single point (10 atoms, 360 k-points, spin-polarised): 4.2 min on 16 vCPUs (AMD EPYC).", "Together these used 10 vCPU-hours."]}}